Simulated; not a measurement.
{"formula": "PdSe", "space_group": "P4_2/mbc", "property": "band gap under pressure", "method": {"name": "r²SCAN, from cells of slightly less and more volume with the shape and atoms relaxed, at 0 K", "program": "dft", "known_error": "In our tests of r²SCAN on nine mostly stiff crystals without moments, the gap's dE/d ln V was on average 1.0 eV from the measured one and its dE/dP 7 meV per GPa, though a soft crystal's error per GPa can be many times that."}, "caution": "Some of these results are doubtful; see the notes after them.", "structure": {"cell": {"a": 11.688, "c": 7.057}, "sites": [["Pd", "8g", 0.1128, 0.6128, 0.25], ["Pd", "8h", 0.0448, 0.1303, 0], ["Pd", "8h", 0.2314, 0.3578, 0], ["Se", "8g", 0.4036, 0.9036, 0.25], ["Se", "16i", 0.1103, 0.823, 0.2245]], "relaxed_in": "r²SCAN", "starting_structure": "a measured one from the Crystallography Open Database"}, "values": {"gap_slope_with_pressure_meV_per_GPa": -1.6, "gap_slope_with_log_volume_eV": 0.17, "least_direct_gap_slope_with_log_volume_eV": -0.75, "hydrostatic_bulk_modulus_GPa": 104}, "ground_state": {"method": "r²SCAN", "program": "dft", "energy_above_hull_meV_per_atom": 0, "band_gap_eV": 0.35, "magnetic_order": "none"}, "notes_on_the_results": {"notes": ["With 1% less and more volume (steps of 0.01 in ln V), and the shape and atoms relaxed, the pressure changes by +1.07 and −1.01 GPa, which is a bulk modulus of 104 GPa. Each 1% of volume changes a by 0.31% and c by 0.39%.", "The r²SCAN gap changes by −2 meV when squeezed and by +1 meV when stretched, so dE/d ln V is 0.17 eV and dE/dP is −1.6 meV per GPa.", "The least direct gap changes by +7 meV when squeezed and by −8 meV when stretched, so its dE/d ln V is −0.75 eV and its dE/dP is 7.2 meV per GPa.", "A slope of under 1 eV in the volume is within the method's error, so even its sign is unsure.", "The remaining notes are on the crystal's structure and ground state.", "In r²SCAN, a gap as narrow as this crystal's is often half the real one, or less."]}, "run_times": {"this_property": ["r²SCAN relaxation in a fixed cell, 5 runs (48 atoms, 54 k-points): from 31 s (1 step) to 72 s (4 steps) on 16 vCPUs (AMD EPYC), summing to 4.4 min.", "r²SCAN single point with band energies, 3 runs (48 atoms, 24 k-points, bands at 18 k-points): 41 to 49 s each on 16 vCPUs (AMD EPYC), summing to 2.2 min.", "Together these used 1.8 vCPU-hours."]}}